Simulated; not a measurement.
{"formula": "CsH3PO3F", "space_group": "P2_1/c", "property": "electric field gradients and quadrupole couplings", "method": {"name": "r²SCAN+rVV10", "program": "dft", "known_error": "In our tests on 74 crystals, 83 quadrupole couplings of various elements lay typically 10% from the measured ones, and within 25% four times in five, though small ones can be far off."}, "notes": ["The gradients are for atoms at rest. Vzz is the tensor's principal value of largest size. A coupling is the size of eQVzz/h, for the isotope's tabulated quadrupole moment Q (Stone, IAEA, INDC(NDS)-0833, 2021). A site's number counts its element's sites in the structure's order.", "Our tests had no ²H. Where water or a CH₃, NH₃ or NH₄ group turns, a measured coupling is an average, and can be far smaller.", "The remaining notes are on the crystal's structure and ground state.", "The gap in r²SCAN+rVV10 is typically 20 to 30% too narrow, by our tests."], "caution": "Some of these results are doubtful; see the notes after them.", "values": {"sites": {"Cs": {"Vzz_1e21_V_per_m2": -4.86, "asymmetry": 0.92, "isotope": "133Cs", "quadrupole_coupling_size_MHz": 0.403, "highest_NQR_line_MHz": 0.078}, "H1": {"Vzz_1e21_V_per_m2": 1.66, "asymmetry": 0.02, "isotope": "2H", "quadrupole_coupling_size_MHz": 0.115, "highest_NQR_line_MHz": 0.087}, "H2": {"Vzz_1e21_V_per_m2": 1.27, "asymmetry": 0.05, "isotope": "2H", "quadrupole_coupling_size_MHz": 0.088, "highest_NQR_line_MHz": 0.067}, "H3": {"Vzz_1e21_V_per_m2": 2.11, "asymmetry": 0.12, "isotope": "2H", "quadrupole_coupling_size_MHz": 0.146, "highest_NQR_line_MHz": 0.114}, "P": {"Vzz_1e21_V_per_m2": 3.54, "asymmetry": 0.17}, "O1": {"Vzz_1e21_V_per_m2": 8.2, "asymmetry": 0.29, "Vzz_axis": "towards a neighbouring P", "isotope": "17O", "quadrupole_coupling_size_MHz": 5.08, "highest_NQR_line_MHz": 1.5}, "O2": {"Vzz_1e21_V_per_m2": 10.2, "asymmetry": 0.8, "Vzz_axis": "at 36° to the line to its nearest atom, an H", "isotope": "17O", "quadrupole_coupling_size_MHz": 6.29, "highest_NQR_line_MHz": 1.72}, "O3": {"Vzz_1e21_V_per_m2": 7.25, "asymmetry": 0.22, "Vzz_axis": "towards a neighbouring P", "isotope": "17O", "quadrupole_coupling_size_MHz": 4.49, "highest_NQR_line_MHz": 1.33}, "F": {"Vzz_1e21_V_per_m2": 14.6, "asymmetry": 0.03}}}, "structure": {"cell": {"a": 5.521, "b": 4.825, "c": 18.029, "beta": 91.04}, "sites": [["Cs", "4e", 0.2195, 0.1689, 0.4146], ["H", "4e", 0.1688, 0.0756, 0.2271], ["H", "4e", 0.2493, 0.5317, 0.5551], ["H", "4e", 0.3214, 0.5964, 0.2422], ["P", "4e", 0.2979, 0.2256, 0.1739], ["O", "4e", 0.183, 0.1756, 0.0981], ["O", "4e", 0.2451, 0.5394, 0.1924], ["O", "4e", 0.4363, 0.6578, 0.3179], ["F", "4e", 0.2854, 0.6917, 0.5182]], "relaxed_in": "r²SCAN+rVV10", "starting_structure": "a measured one from the Crystallography Open Database"}, "ground_state": {"method": "r²SCAN+rVV10", "program": "dft", "energy_above_hull_meV_per_atom": 8, "magnetic_order": "none"}, "notes_on_the_results": {"notes": ["By Löwdin's projections, O1's p orbital along the axis of Vzz holds 1.53 electrons, and the two across it 1.76 each on average; O2's p orbital along the axis of Vzz holds 1.48 electrons, and the two across it 1.78 each on average; O3's p orbital along the axis of Vzz holds 1.55 electrons, and the two across it 1.75 each on average. These counts move charge from anions to cations, so they compare only between sites with like neighbours, and to about 0.03 electron. In our tests such counts followed large changes of a gradient, but not always those of about 10%.", "Where the asymmetry is near 1, Vzz's sign and axis say little."]}, "run_times": {"this_property": ["r²SCAN+rVV10 single point with electric field gradients (36 atoms, 84 k-points): 16 s on 16 vCPUs (AMD EPYC).", "r²SCAN+rVV10 single point (36 atoms, 84 k-points): 19 s on 16 vCPUs (AMD EPYC).", "Together these used 9.3 vCPU-minutes."]}}